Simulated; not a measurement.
{"formula": "CaZn3Ge2", "space_group": "C2/m", "property": "optical response and colour of a metal", "method": {"name": "r²SCAN", "program": "dft", "known_error": "In our tests on 21 metals, its reflectance near 633 nm missed the measured one by 4 percentage points in the median, but by 19 to 28 in copper, TiN and AuAl₂, and in an earlier test by 38 in VN."}, "notes": ["The spectrum is that of independent particles, without local fields or spin–orbit coupling. The free electrons' damping isn't calculated, but taken as 0.1 eV. The transitions between bands are smeared by 0.1 eV, and their lifetimes, which would smooth peaks and dips, are left out.", "A reflectance is a flat surface's at normal incidence, and the colour is that of its mirror reflection in daylight. They and ε are means over polarisations. The film is free-standing and has that mean ε, and the sunlight is AM1.5G. The sphere is far smaller than the wavelength, and a value for a range is a mean over photon energy.", "The lowest plasmon is taken as the first energy at which ε₁ rises through zero with an ε₂ under 2, or under 5 if that zero is sharp. The strongest peak of energy loss can lie far higher. Over 8 eV ε₁ often grazes zero, so the plasmon can be many eV wide, and another zero could have counted. Its energy hasn't been tested against measurement."], "structure": {"cell": {"a": 16.056, "b": 4.072, "c": 7.543, "beta": 114.91}, "sites": [["Ca", "4i", 0.1427, 0, 0.0565], ["Zn", "4i", 0.0474, 0, 0.3997], ["Zn", "4i", 0.3177, 0, 0.5554], ["Zn", "4i", 0.4005, 0, 0.3204], ["Ge", "4i", 0.2063, 0, 0.7086], ["Ge", "4i", 0.4857, 0, 0.8221]], "relaxed_in": "r²SCAN", "starting_structure": "a calculated one from the Alexandria database"}, "values": {"unscreened_plasma_energy_of_free_electrons_eV": 3.05, "least_unscreened_plasma_energy_over_polarisations_eV": 1.79, "polarisation_of_plasmon_and_onset": "in the direction in which the crystal conducts best", "lowest_plasmon_eV": 14.04, "interband_onset_eV": null, "reflectance_percent": {"450 nm": 59, "550 nm": 56, "633 nm": 56, "650 nm": 55}, "permittivity_at_633_nm": {"ε1": 11, "ε2": 29}, "interband_ε2": {"0.5 eV": 28, "0.75 eV": 27, "1 eV": 32, "1.25 eV": 27, "1.5 eV": 26, "2 eV": 30, "3 eV": 25, "5 eV": 6.9}, "colour_CIELAB": {"L*": 80, "a*": 1, "b*": -2, "C*": 3}, "sunlight_absorbed_by_an_opaque_piece_percent": 44, "daylight_through_a_10_nm_film_percent": 15, "width_of_hyperbolic_range_eV": 0.15, "absorption_of_a_small_sphere_in_water_um2_per_um3": {"400 to 700 nm": 8.9, "700 to 1350 nm": 3.9}, "mean_interband_ε2_from_800_to_2500_nm": 28}, "ground_state": {"method": "r²SCAN", "program": "dft", "energy_above_hull_meV_per_atom": 82, "magnetic_order": "none"}, "notes_on_the_results": {"notes": ["The free electrons' plasma energy is 3.05 eV (3.9 along b, 3.1 at 8° from c and 1.8 nearly perpendicular to the bc plane). The plasmon is given for light polarised in the direction in which the crystal conducts best. That polarisation's ε₁ first rises through zero at 0.85 eV, but with an ε₂ of 20 that is too damped to count as a plasmon. The lowest zero that is sharp, or has little loss, is the plasmon at 14.04 eV.", "Up to 8 eV, the mean ε₂ of the transitions between bands has local peaks of 32 at 1.0 eV and 29 at 2.0 eV. For light polarised in the direction in which the crystal conducts best, the ε₂ of the transitions between bands is already over 1 at 0.3 eV, the lowest energy that is looked at, so no onset is given. A clear window, in which it stays under 1 just above the plasmon, is looked for only where the plasmon lies under 5 eV.", "At 633 nm, depending on the polarisation, the reflectance runs from 52 to 59%, a contrast of 7 points.", "The absorption of a small sphere of it in water has no strong, clear peak between 0.5 and 5 eV, but rises to 60 μm² per μm³ by 5 eV. The sphere's plasmon needs ε₁ near −3.5 and a small ε₂.", "From 0.40 eV to 0.55 eV the crystal is hyperbolic: ε₁ is negative for one polarisation and positive for another, and in both larger in size than ε₂. The loss matters least at 0.45 eV, where ε is −54 + 43i along b and 30 + 24i perpendicular to the bc plane. Its lower end is set by the positive ε₁, and just beyond it ε is 27 + 27i perpendicular to the bc plane. Its upper end is set by the negative ε₁, and just beyond it ε is −28 + 29i along b."]}, "run_times": {"this_property": ["r²SCAN single point with independent-particle optics (12 atoms, 288 k-points, 144-point k-mesh for the optics, 151 bands, k·p interpolation between the k-points): 48 s on 16 vCPUs (AMD EPYC)."]}}